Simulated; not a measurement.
{"formula": "Pd3Cu2Au4", "space_group": "C2/m", "property": "optical response and colour of a metal", "method": {"name": "r²SCAN", "program": "dft", "known_error": "In our tests on 21 metals, its reflectance near 633 nm missed the measured one by 4 percentage points in the median, but by 19 to 28 in copper, TiN and AuAl₂, and in an earlier test by 38 in VN."}, "notes": ["The spectrum is that of independent particles, without local fields or spin–orbit coupling. The free electrons' damping isn't calculated, but taken as 0.1 eV. The transitions between bands are smeared by 0.1 eV, and their lifetimes, which would smooth peaks and dips, are left out.", "A reflectance is a flat surface's at normal incidence, and the colour is that of its mirror reflection in daylight. They and ε are means over polarisations. The film is free-standing and has that mean ε, and the sunlight is AM1.5G. The sphere is far smaller than the wavelength, and a value for a range is a mean over photon energy.", "r²SCAN puts the filled d bands of Cu and Au too high, so any transitions from them begin too low, in a true metal by some tenths of an eV.", "The lowest plasmon is taken as the first energy at which ε₁ rises through zero with an ε₂ under 2, or under 5 if that zero is sharp."], "structure": {"cell": {"a": 11.952, "b": 3.973, "c": 6.154, "beta": 108.91}, "sites": [["Pd", "2a", 0, 0, 0], ["Pd", "4i", 0.1164, 0, 0.681], ["Cu", "4i", 0.3344, 0, 0.0014], ["Au", "4i", 0.2226, 0, 0.3132], ["Au", "4i", 0.4473, 0, 0.6737]], "relaxed_in": "r²SCAN", "starting_structure": "a calculated one from the Alexandria database"}, "values": {"unscreened_plasma_energy_of_free_electrons_eV": 6.0, "least_unscreened_plasma_energy_over_polarisations_eV": 5.22, "polarisation_of_plasmon_and_onset": "in the direction in which the crystal conducts best", "lowest_plasmon_eV": null, "interband_onset_eV": null, "reflectance_percent": {"450 nm": 53, "550 nm": 58, "633 nm": 62, "650 nm": 63}, "permittivity_at_633_nm": {"ε1": -7.9, "ε2": 16}, "interband_ε2": {"0.5 eV": 51, "0.75 eV": 40, "1 eV": 28, "1.25 eV": 23, "1.5 eV": 21, "2 eV": 15, "3 eV": 10, "5 eV": 5.1}, "plasmonic_quality_−ε1/ε2_at_633_nm": 0.5, "colour_CIELAB": {"L*": 81, "a*": 1, "b*": 5, "C*": 5}, "sunlight_absorbed_by_an_opaque_piece_percent": 34, "daylight_through_a_10_nm_film_percent": 29, "width_of_hyperbolic_range_eV": 0.0, "absorption_of_a_small_sphere_in_water_um2_per_um3": {"400 to 700 nm": 21, "700 to 1350 nm": 4.9}, "mean_interband_ε2_from_800_to_2500_nm": 32}, "ground_state": {"method": "r²SCAN", "program": "dft", "energy_above_hull_meV_per_atom": 18, "magnetic_order": "none"}, "notes_on_the_results": {"notes": ["The free electrons' plasma energy is 6.00 eV (6.6 nearly perpendicular to the bc plane, 6.1 along b and 5.2 at 5° from c). The plasmon is given for light polarised in the direction in which the crystal conducts best. That polarisation's ε₁ first rises through zero at 6.01 eV, but with an ε₂ of 4.2 that is too damped to count as a plasmon. With such a loss a zero counts only if its width is under a fifth of its energy, and this one's width is more than that energy. That polarisation has no plasmon up to 24 eV.", "For light polarised in the direction in which the crystal conducts best, the ε₂ of the transitions between bands is already over 1 at 0.3 eV, the lowest energy that is looked at, so no onset is given.", "At 633 nm, depending on the polarisation, the reflectance runs from 60 to 63%, a contrast of 4 points by the unrounded values.", "The absorption of a small sphere of it in water has no strong, clear peak between 0.5 and 5 eV, but rises to 85 μm² per μm³ by 5 eV. The sphere's plasmon needs ε₁ near −3.5 and a small ε₂.", "From 6.62 eV to 7.31 eV, ε₁ is negative for one polarisation and positive for another, and that is the widest of several such stretches. But to count as hyperbolic it has to be larger in size than ε₂ in both, and no such range is 0.05 eV wide. Within that stretch it comes nearest at 6.82 eV, where ε is −0.18 + 4.1i along b and 0.19 + 4.2i perpendicular to the ab plane."]}, "run_times": {"this_property": ["r²SCAN single point with independent-particle optics (9 atoms, 432 k-points, 143 bands, k·p interpolation between the k-points): 4.6 min on 4 vCPUs (AMD EPYC)."]}}